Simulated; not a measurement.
{"formula": "CuInS2", "space_group": "P-4m2", "property": "band gap's change with temperature", "method": {"name": "the non-adiabatic theory of Allen, Heine and Cardona, with r²SCAN's electrons and harmonic phonons from displaced atoms in a supercell, and a learned potential's thermal expansion", "program": "VASP 6.6.1, with our DFT code for the Born charges, the electronic permittivity and the expansion's effect on the gap; UPET 0.3.1 for the learned potentials; phonopy 4.13.0 to test the phonons; and our own scripts for the force constants, the longest polar waves, Fröhlich's estimate and the expansion", "known_error": "In our tests on tetrahedral group IV, III–V and II–VI semiconductors, 12 slopes near 300 K were typically 12% off measurement, mostly too gentle, and 15 zero-point shifts 40% off (most against the values in Miglio et al., arXiv:2011.12765), mostly too large in size, but other crystals may err far more: in LiH the method missed nearly all of the gap's measured fall from 0 to 300 K."}, "notes": ["Each shift, and each change of the cell, is from the static crystal, whose atoms are at rest. A band edge's shift is positive upward in energy. The edges' wave vectors are the ground state's, and a real or warm crystal may order its valleys otherwise. Excitons, spin–orbit coupling and the phonons' anharmonicity are left out.", "The thermal expansion is by the quasi-harmonic approximation to first order, in the learned potential PET-OMAD, on a structure that the potential relaxed and DFT didn't. Its strains are put on the cell that is given, and DFT gives their effect on the gap.", "Such potentials' expansions are typically 10 to 20% off measurement, and sometimes far more, and they often err on which axis expands more.", "The phonons were calculated in one supercell, of 64 atoms and with one wave vector for its electrons, and interpolated to a mesh of 28×28×22, with a correction for longer polar waves.", "The interpolation has the atoms' dipoles but not their quadrupoles, which overstates the piezoelectric coupling to sound, and can steepen the gap's fall by a few hundredths of a meV/K.", "The real gap of some compounds of Cu widens with warming. If this is such a crystal, even the slope's sign may be wrong. After our tests, and with our DFT code, this method gave PbTe +0.03 meV/K in all and −0.08 at a fixed lattice, against a measured +0.3 to +0.5 (quoted in arXiv:1809.02643).", "Fröhlich's binding, αħω, is what the field of the polar phonons alone would give a carrier at its band edge, and is only for comparison. Its mass is the square of the mean of √m over directions and over the edge's bands, a polar phonon's energy from the edge.", "The gap at 300 K is the ground state's gap plus the shift, so it has that gap's error.", "The remaining notes are on the crystal's structure and ground state.", "r²SCAN puts Cu's and Ag's filled d levels too high, so such a compound's gap is typically 0.6 to 1.1 eV too narrow, and can close."], "caution": "Some of these results are doubtful; see the notes after them.", "values": {"slope_at_300_K_meV_per_K": -0.1, "zero_point_shift_meV": -54, "shift_at_300_K_meV": -62, "change_from_0_to_300_K_meV": -8, "band_gap_at_300_K_in_r²SCAN_eV": 0.26, "by_vibrations_at_a_fixed_lattice": {"slope_at_300_K_meV_per_K": -0.04, "zero_point_shift_meV": -35, "shift_at_300_K_meV": -34}, "by_thermal_expansion": {"slope_at_300_K_meV_per_K": -0.07, "zero_point_shift_meV": -19, "shift_at_300_K_meV": -28}, "valence_edge_at_a_fixed_lattice": {"at": "Γ", "slope_at_300_K_meV_per_K": -0.02, "zero_point_shift_meV": 14, "shift_at_300_K_meV": 6}, "conduction_edge_at_a_fixed_lattice": {"at": "Γ", "slope_at_300_K_meV_per_K": -0.06, "zero_point_shift_meV": -20, "shift_at_300_K_meV": -28}, "frohlich_coupling": {"hole": 0.52, "electron": 0.17}, "frohlich_binding_meV": {"hole": 17, "electron": 6}, "frohlich_mass_m_e": {"hole": 0.81, "electron": 0.086}, "mean_electronic_permittivity": 9.1, "mean_static_permittivity": 12.2, "mean_polar_phonon_meV": 33, "mean_phonon_meV": 23, "rms_displacement_along_one_axis_pm": {"S": {"0 K": 5.1, "300 K": 9.9}, "Cu": {"0 K": 5.6, "300 K": 13.5}, "In": {"0 K": 4.1, "300 K": 10.2}}, "volume_change_in_a_learned_potential_percent": {"0 K": 0.58, "300 K": 0.85}, "axes_change_at_300_K_in_a_learned_potential_percent": {"a": 0.19, "c": 0.46}}, "measured": ["Measured on CuInS2 (chalcopyrite): band gap 1.5 eV (direct, rounded value).", "Measured on CuInS2 (chalcopyrite, I-42d): band gap 1.53 eV (300 K).", "Measured on CuInS2 (I-42d): band gap 1.56 eV.", "Measured on CuInS2 (I-42d): electronic permittivity 6.3 (298 K, from refractive index squared).", "Measured on CuInS2 (chalcopyrite, I-42d): electronic permittivity 6.3 (from refractive index squared).", "Measured on CuInS2 (I-42d): static permittivity 10.2 (4.2 K, exciton series in photoluminescence)."], "structure": {"cell": {"a": 3.932, "c": 5.489}, "sites": [["Cu", "1a", 0, 0, 0], ["In", "1c", 0.5, 0.5, 0.5], ["S", "2g", 0, 0.5, 0.222]], "relaxed_in": "r²SCAN", "starting_structure": "a calculated one from the Open Quantum Materials Database"}, "ground_state": {"method": "r²SCAN", "program": "our DFT code", "energy_above_hull_meV_per_atom": 0, "band_gap_eV": 0.32, "magnetic_order": "none"}, "notes_on_the_results": {"notes": ["A second learned potential, PET-MAD, gives its own expansion, likewise of a structure that it relaxed, which moves the gap by −17 meV at 0 K and −27 meV at 300 K, with a slope of −0.064 meV/K.", "Halving that mesh moves the shifts at 0 and 300 K by 5 and 2 meV, and the slope by 0.01 meV/K.", "The gap is narrower than any on which the supercell's one wave vector has been tested, so that may screen the vibrations wrongly.", "In VASP's runs for the vibrations, the gap between the wave vectors of the ground state's edges is 0.34 eV before any shift."]}, "run_times": {"this_property": ["Our DFT code, r²SCAN DFPT permittivity and Born charges with their ground state (4 atoms, 490 k-points, 3,072-point k-mesh for the field's response in a reduced basis): 2.5 min on 4 vCPUs (AMD EPYC).", "The learned potential PET-OMAD, relaxation, and quasi-harmonic phonons in supercells (4-atom unit cell): 98 s on 4 vCPUs (AMD EPYC).", "Our DFT code, r²SCAN single point, 7 runs (4 atoms, 490 k-points): 4 to 8 s each on 4 vCPUs, summing to 42 s.", "Our DFT code, r²SCAN single point with band energies, 7 runs (4 atoms, 256 k-points, bands at 45 k-points): 5 to 10 s each on 4 vCPUs, summing to 49 s.", "The learned potential PET-MAD, relaxation, and quasi-harmonic phonons in supercells (4-atom unit cell): 67 s on 4 vCPUs (Intel Xeon)."]}}